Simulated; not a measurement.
{"formula": "MnO", "space_group": "R-3m", "property": "sound speeds, the Debye temperature, and rough estimates of the thermal conductivity", "method": {"name": "Christoffel's equation for sound, starting from the crystal as relaxed in revTPSS", "program": "VASP 6.6.1", "in_general": "The elastic constants, from strained cells in the ground state's own method, give the speeds and the Debye temperature. Cahill's model gives the conductivity of a glass, and Slack's formula a rough one for the crystal, with no scattering calculated and the anharmonicity guessed from Poisson's ratio. In our test on 51 measured crystals, with r²SCAN's elastic constants, Slack's was typically off by a factor of 2.6, either way. The ground state's own program gives the stresses. Our own scripts fit the elastic constants to them, and apply the published formulas."}, "structure": {"cell": {"a": 3.162, "c": 7.391}, "sites": [["Mn", "3a", 0, 0, 0], ["O", "3b", 0, 0, 0.5]], "relaxed_in": "revTPSS", "starting_structure": "a measured one from the Crystallography Open Database"}, "values": {"longitudinal_sound_speed_of_a_polycrystal_in_km/s": null, "shear_sound_speed_of_a_polycrystal_in_km/s": null, "Debye_mean_of_the_sound_speeds_in_km/s": null, "highest_sound_speed_in_any_direction_in_km/s": null, "lowest_sound_speed_in_any_direction_in_km/s": null, "acoustic_impedance_of_a_polycrystal_in_MRayl": null, "Debye_temperature_from_the_elastic_constants_in_K": null, "least_lattice_thermal_conductivity_at_300_K_by_Cahill's_model_in_W/(m_K)": null, "lattice_thermal_conductivity_at_300_K_by_Slack's_formula_in_W/(m_K)": null}, "notes_on_the_results": {"notes": ["Sound, from the elastic constants by VASP's revTPSS: not settled. A strained cell lies 1.0 meV per atom lower than it would if its stress were linear in the strain, so the stresses give no reliable elastic constants. That can happen where a strain lets an open shell's orbitals or spins settle into another state, or where the crystal is near an instability."]}, "run_times": {"this_calculation": ["The learned potential PET-OMat, finite-difference Hessian to precondition DFT's relaxation, 5 runs (4 atoms): 1 s each on 4 vCPUs (AMD EPYC), summing to 5 s.", "VASP, revTPSS relaxation in a fixed cell for the elastic constants, 5 runs (4 atoms, 1,323 k-points, spin-polarised, 1 step): 1.7 to 5.4 min each on 16 vCPUs, summing to 19 min.", "Together these used 5.2 vCPU-hours."]}}